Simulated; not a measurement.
{"formula": "CaMg30CoO32", "space_group": "P4/mmm", "property": "orbital make-up of the electronic states", "method": {"name": "r²SCAN+U (U = 2.3 eV on Co), with Löwdin's projections of the states", "program": "our DFT code", "known_error": "In our tests on eleven compounds of Cr to Ni, VASP's U, which acts on other orbitals than our DFT code's, gave the d states 1 to 9 points more of the valence edge, in one made the lowest empty state another band's, and moved the d states' centre up by up to 0.4 eV and the anion's p down by up to 0.6 in the five where those were compared, while another choice of orbitals often changes a share by 10 to 60% of itself."}, "notes": ["Our DFT code projects the states on free atoms' orbitals, made orthogonal by Löwdin's method, and our own script averages over energy, so counts and shares are approximate.", "A shell's centre is the mean energy of the middle 80% of its filled states, over all its element's atoms, and its marks are the means around their 10% and 90% points. Its count includes its share of the bonds, so a formally empty shell has one too.", "What a shell has below the lowest energy that is counted, as in the 2s bands of N, O and F, is left out, so its count can be short.", "Energies are from the valence-band top, and states are counted down to −12 eV. A shell may have gaps between its marks, so its centre is a mean and needn't be a level. Weight in a distant band can pull a mark far out, and the centre too.", "The U lowers the filled states of the shell that it acts on and raises the empty ones, so these figures depend on its size.", "The shares of the highest filled and the lowest empty state are means over any states that are degenerate with them. Those within 0.3 eV can differ, since a flatter band nearby can outweigh that state.", "The rest of the states lies in shells that aren't named, such as most elements' outer s, or in no orbital, as between the atoms. Most metals' empty p shells aren't projected on, so their neighbours' counts and shares take in part of that weight.", "The empty d shell of Ca is projected on for the shares, and not for the counts.", "The d shell of Ca is wide enough to take in part of the neighbours' states, so its weight in the filled states can be too high.", "The remaining notes are on the crystal's structure and ground state.", "In our tests on oxides, the gap in r²SCAN with a U missed measured ones by 0.5 eV on average, and was about as often too wide as too narrow.", "r²SCAN+U can choose the wrong magnetic order, or give one to a crystal that really has none."], "caution": "The crystal's structure or ground state is in some doubt; see the notes after the results.", "structure": {"cell": {"a": 8.459, "c": 8.46}, "sites": [["Ca", "1a", 0, 0, 0], ["Mg", "1b", 0, 0, 0.5], ["Mg", "1d", 0.5, 0.5, 0.5], ["Mg", "2e", 0, 0.5, 0.5], ["Mg", "2f", 0, 0.5, 0], ["Mg", "4j", 0.2531, 0.2531, 0], ["Mg", "4k", 0.2504, 0.2504, 0.5], ["Mg", "8s", 0.2531, 0, 0.253], ["Mg", "8t", 0.2504, 0.5, 0.2503], ["Co", "1c", 0.5, 0.5, 0], ["O", "2g", 0, 0, 0.2626], ["O", "2h", 0.5, 0.5, 0.2536], ["O", "4i", 0, 0.5, 0.2523], ["O", "4l", 0.2625, 0, 0], ["O", "4m", 0.2521, 0, 0.5], ["O", "4n", 0.2492, 0.5, 0], ["O", "4o", 0.2504, 0.5, 0.5], ["O", "8r", 0.2502, 0.2502, 0.2497]], "relaxed_in": "r²SCAN+U (U = 2.3 eV on Co)", "starting_structure": "a calculated one from the Materials Project"}, "values": {"filled_shells": {"Co 3d": {"electrons_per_atom": 7.2, "centre_eV": -2.3, "lower_mark_eV": -4.9, "upper_mark_eV": 0.0}, "O 2p": {"electrons_per_atom": 5.5, "centre_eV": -2.52, "lower_mark_eV": -4.5, "upper_mark_eV": -1.2}}, "shares_within_0.3_eV_of_the_valence_band_top_percent": {"Co 3d": 51, "O 2p": 47, "the rest": 2}, "shares_within_0.3_eV_of_the_conduction_band_bottom_percent": {"Co 3d": 93, "O 2p": 5, "the rest": 2}, "shares_of_the_highest_filled_state_percent": {"Co 3d": 72, "O 2p": 27, "the rest": 1}, "shares_of_the_lowest_empty_state_percent": {"Co 3d": 93, "O 2p": 5, "the rest": 2}, "other_spins_edge_below_the_valence_band_top_eV": 0.02, "other_spins_edge_above_the_conduction_band_bottom_eV": 1.15, "top_and_bottom_have_opposite_spins": false}, "ground_state": {"method": "r²SCAN+U", "program": "our DFT code", "energy_above_hull_meV_per_atom": 17, "magnetic_order": "ferromagnetic", "kind_of_order_is_decided_in_this_method": false}, "notes_on_the_results": {"notes": ["The remaining notes are on the crystal's structure and ground state.", "The magnetic order is undecided, since the lowest states are too close to rank with confidence. The spins lie 8.5 Å or more apart and hardly couple, so they would be paramagnetic at all but the lowest temperatures.", "The electrons with a U may settle in several states, and this is the lowest that a search found in this cell."]}, "run_times": {"this_property": ["Our DFT code, r²SCAN+U single point with density of states, 2 runs (64 atoms, 3×3×3 k-mesh, 7×7×7 k-mesh for the density of states, spin-polarised): 7.8 to 11 min each on 16 vCPUs (Intel Xeon).", "Of these, the runs added for the analysis of the shells (methods run: r²SCAN+U) used 3.0 vCPU-hours.", "Of these, the runs added for the analysis of the band edges (methods run: r²SCAN+U) used 2.1 vCPU-hours.", "A calculation may also rest on runs that weren't added for it."]}}